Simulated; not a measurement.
{"formula": "C15H22AlNO", "space_group": "P-1", "property": "band gap", "method": {"name": "HSE06, without phonons or spin–orbit coupling, but for the values that name the coupling", "program": "dft", "known_error": "In our tests on crystals of molecules or rare-gas atoms, HSE06's gap was 2 to 4.6 eV narrower than our G₀W₀'s and 3.8 narrower than one measured band gap, though 0.3 above one edge of absorption."}, "notes": ["Coordinates of k are in the reciprocal axes of the conventional cell."], "structure": {"cell": {"a": 7.658, "b": 7.877, "c": 12.502, "alpha": 71.16, "beta": 86.02, "gamma": 82.74}, "sites": [["N", "2i", 0.2462, 0.4795, 0.4999], ["H", "2i", -0.0241, 0.7443, 0.8422], ["H", "2i", 0.0582, 0.0185, 0.2016], ["H", "2i", 0.0348, 0.2089, 0.5589], ["H", "2i", 0.0665, 0.8714, 0.7118], ["H", "2i", 0.0671, 0.3987, 0.9318], ["H", "2i", 0.1125, 0.1312, 0.4436], ["H", "2i", 0.0991, 0.2712, 0.7333], ["H", "2i", 0.1599, 0.3662, 0.2728], ["H", "2i", 0.1813, 0.5501, 0.7413], ["H", "2i", 0.21, 0.1051, 0.0374], ["H", "2i", 0.2338, 0.789, 0.5637], ["H", "2i", 0.255, 0.1178, 0.5524], ["H", "2i", 0.2697, 0.4598, 0.9616], ["H", "2i", 0.3286, 0.2331, 0.7029], ["H", "2i", 0.3445, 0.8501, 0.2894], ["H", "2i", 0.3987, 0.4547, 0.7789], ["H", "2i", 0.4207, 0.1647, 0.9749], ["H", "2i", 0.4128, 0.8633, 0.4701], ["H", "2i", 0.4394, 0.6579, 0.5845], ["H", "2i", 0.4095, 0.1196, 0.1773], ["H", "2i", 0.4784, 0.8518, 0.7124], ["H", "2i", 0.5265, 0.6693, 0.8352], ["Al", "2i", 0.2554, 0.8722, 0.876], ["C", "2i", 0.0396, 0.8667, 0.7999], ["C", "2i", 0.1465, 0.2001, 0.5009], ["C", "2i", 0.1978, 0.4483, 0.3201], ["C", "2i", 0.1977, 0.3842, 0.4376], ["C", "2i", 0.21, 0.3816, 0.9188], ["C", "2i", 0.2309, 0.2647, 0.7631], ["C", "2i", 0.2502, 0.6196, 0.2636], ["C", "2i", 0.2504, 0.6926, 0.144], ["C", "2i", 0.2497, 0.759, 0.041], ["C", "2i", 0.2604, 0.4309, 0.7928], ["C", "2i", 0.2789, 0.1843, 0.9626], ["C", "2i", 0.2986, 0.6426, 0.4466], ["C", "2i", 0.3026, 0.7173, 0.3295], ["C", "2i", 0.3502, 0.7444, 0.5198], ["C", "2i", 0.4836, 0.8145, 0.8047], ["O", "2i", 0.2469, 0.1159, 0.8705]], "relaxed_in": "r²SCAN+rVV10", "starting_structure": "a measured one from the Crystallography Open Database"}, "values": {"band_gap_eV": 4.08, "gap_type": "indirect, but nearly direct", "valence_top_at": "Γ", "conduction_bottom_at": "zone-boundary point k = (0, 0, 0.5)", "least_direct_gap_eV": 4.11, "least_direct_gap_at": "zone-boundary point k = (0, 0, 0.5)", "band_gap_with_spin_orbit_eV": 4.08}, "ground_state": {"method": "r²SCAN+rVV10", "program": "dft", "energy_above_hull_meV_per_atom": 244, "band_gap_eV": 3.22, "magnetic_order": "none"}, "notes_on_the_results": {"notes": ["At their nearest, the two edges' k-points lie 0.27 Å⁻¹ apart.", "Spin–orbit coupling doesn't change the gap in r²SCAN on this structure, and so is taken not to change HSE06's.", "The remaining notes are on the crystal's structure and ground state.", "Its volume ends 7% smaller than in the measured structure from which it began. The calculation leaves out thermal and zero-point expansion."]}, "run_times": {"this_property": ["HSE06 single point with band energies (80 atoms, 12 k-points, bands at 6 k-points): 48 s on 32 vCPUs (Intel Xeon).", "r²SCAN single point, 2 runs (80 atoms): 10 s (18 k-points) and 21 s (72 k-points) on 16 vCPUs (AMD EPYC).", "r²SCAN single point with band energies, 3 runs (80 atoms, 18 k-points): from 15 s to 46 s (both of those: bands at 30 k-points) on 16 vCPUs, summing to 86 s.", "r²SCAN+SOC single point with band energies (80 atoms, 18 k-points, with a search for the band edges over many further k-points): 33 s on 16 vCPUs (AMD EPYC).", "Together these used 66 vCPU-minutes.", "Of these, the runs added for a study of the band edges with spin–orbit coupling (methods run: r²SCAN, r²SCAN+SOC) used 40 vCPU-minutes.", "A calculation may also rest on runs that weren't added for it."]}}